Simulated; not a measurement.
{"material": "Cmcm CaTi₂O₄(001) on P4₁2₁2 Ti₅Si₄(001)", "family": "joints between two conductors", "design": {"substrate": "Ti5Si4", "film": "CaTi2O4", "fit": 1}, "method": "One abrupt interface between two stoichiometric slabs in vacuum, at 0 K, with the film strained to the substrate. Indices are on the axes of each space group's standard setting. Each crystal was relaxed beforehand in r²SCAN+rVV10 in VASP. The learned potential PET-MAD ranked its faces and endings, and with D3 chose the arrangement, and but for magnetic metals and some other magnets set the film's thinning and inner displacements and each slab's far face, which DFT holds as they are. r²SCAN+rVV10 in our DFT code (PAW, 480 eV, dipole correction) relaxed up to 6 Å on each side of the interface, and the same atoms of each slab alone, for up to three pairs of endings. The values are those of the pair with the highest work of separation less the cost of its two cuts, which is the potential's less what the bare slabs gain in DFT.", "check_against_measurements": {"summary": "The works were compared with published values for 30 pairs. The 6 pairs of solid elements, whose values rest on estimated surface energies, were 0.27 J/m² off (root mean square), but the 24 of a metal on a carbide, nitride or boride, mostly measured as liquid drops and then raised by 28% (the median by which the solid metals' calculated surface energies exceed their liquids' measured surface tensions), were 1.3 J/m² too high on average, and their differences hardly beat predicting none (1.15 against 1.26 J/m²). The work functions of 41 faces, nearly all of elements, were 0.31 eV off, and 0.11 eV too low on average. Works between other compounds, and the distance, are unchecked. About a fifth of the library was added after this comparison: most of its magnets, ordered alloys and semimetals, every crystal of over 24 atoms, and those with Pr, Nd or a noble gas.", "properties": {"work of separation": {"bar": "missed, with an error in a change of 1.18 J/m², against a bar of 0.45 and 1.44 for predicting no change", "least_change_taken_as_resolved": "1.45 J/m²"}, "contact potential": {"bar": "missed, with an error in a change of 0.41 eV, against a bar of 0.30 and 0.82 for predicting no change", "least_change_taken_as_resolved": "0.45 eV"}}}, "warnings": ["Only those faces of Ti₅Si₄ that have small cells were tried, so it may have one of lower energy.", "Nothing tests how far the two crystals would react in time, or whether this interface could be grown. Other faces, endings or oxygen contents can give very different values."], "substrate": {"formula": "Ti5Si4", "space_group": "P4_12_12", "lattice_lengths_A": [6.679, 6.679, 12.144], "face": "(001)", "cells_in_the_ending": 1, "outer_planes_before_relaxing": "Si, Ti at 0.4 Å, Ti at 0.8 Å, Ti at 1.2 Å (the cut goes through a plane of Si₂, and leaves it partly filled, with Si)", "on_the_relaxed_bare_face": "each element's outermost atom lies at a depth of 0.0 Å for Si and 0.7 Å for Ti", "bare_work_function_eV": 4.03}, "film": {"formula": "CaTi2O4", "space_group": "Cmcm", "lattice_lengths_A": [3.07, 9.7, 10.027], "face": "(001)", "cells_in_the_ending": 1, "outer_planes_before_relaxing": "O, Ti at 0.4 Å, O at 1.1 Å, Ti at 1.7 Å", "on_the_relaxed_bare_face": "each element's outermost atom lies at a depth of 0.0 Å for O, 0.6 Å for Ti and 3.6 Å for Ca", "note": "The lattice lengths are the unstrained crystal's, and the bare levels the strained film's.", "bare_work_function_eV": 2.85}, "fit": "3 cells of CaTi₂O₄(001) on 1 of Ti₅Si₄(001), with [310] along [100], in 44.6 Å² and 99 atoms; the film is strained by +2.5% and −2.6% in the plane and +0.5% along its normal", "values": {"work_of_separation_J_per_m2": 2.67, "shortest_distance_across_A": 1.88, "contact_potential_eV": -1.18}, "standard_errors": {"work_of_separation_J_per_m2": 0.09, "contact_potential_eV": 0.21, "shortest_distance_across_A": 0.09}, "definitions": {"work_of_separation_J_per_m2": "The energy to part the interface into two relaxed slabs, with the film still strained.", "shortest_distance_across_A": "The shortest distance between an atom of the substrate and one of the film.", "contact_potential_eV": "The film's work function less the substrate's, on the bare faces that join.", "standard_errors": "Rough allowances for tied endings, a field in a slab, charge in r²SCAN's bands or a semimetal's gap on the k-mesh. They aren't statistical, and leave out the method's own error."}, "search": ["the learned potential PET-MAD, with D3's dispersion, relaxed 96 placings of 6 pairs of endings, and has a work of separation of 2.79 J/m² for this one", "Ti₅Si₄ ends, before relaxing and in one cell of its face, in Si, Ti at 0.4 Å, Ti at 0.8 Å, Ti at 1.2 Å (the cut goes through a plane of Si₂, and leaves it partly filled, with Si)", "CaTi₂O₄ ends, before relaxing and in one cell of its face, in O, Ti at 0.4 Å, O at 1.1 Å, Ti at 1.7 Å"], "other_endings": ["in the same DFT with Ti₅Si₄ ending in Ti, Ti at 0.4 Å, Si₂ at 0.9 Å, Ti₂ at 1.5 Å, which ranks 0.04 J/m² behind: contact potential −0.75 eV and work of separation 2.49 J/m², with a bare work function of 3.60 eV for Ti₅Si₄ and O–Ti nearest across (its joined cell's furthest atom, of Ti, moved 0.33 Å)", "in the same DFT with Ti₅Si₄ ending in Ti, Ti at 0.4 Å, Si₂ at 0.9 Å, Ti₂ at 1.5 Å and CaTi₂O₄ ending in CaO, O at 1.4 Å, Ti at 1.9 Å, O at 2.5 Å, which ranks 0.28 J/m² behind: contact potential −1.12 eV and work of separation 2.26 J/m², with a bare work function of 3.60 eV for Ti₅Si₄, a bare work function of 2.48 eV for CaTi₂O₄ and O–Ti nearest across (its joined cell's furthest atom, of O, moved 0.25 Å)", "another pair of endings ties with the first, in this ranking or in the potential's alone, so its values could have come first"], "bonding": "shortest distance across 1.88 Å (O–Ti, the film's atom first); contacts within 1.17 times their covalent radii and 0.7 Å of both atoms' shortest: O–Ti 6.7 per nm² at 1.88–2.07 Å, Ti–Si 9.0 per nm² at 2.52–3.16 Å, Ti–Ti 2.2 per nm² at 3.62 Å", "structure": {"cell_A": [[6.679, 0.0, 0.0], [0.0, 6.679, 0.0], [0.0, 0.0, 40.32]], "symbols": "Si Ti Ti Si Si Ti Ti Ti Si Si Ti Ti Si Si Ti Ti Ti Si Si Ti Ti Si Si Ti Ti Ti Si Si Ti Ti Si Si Ti Ti Ti Si Ca O O Ti O Ti O Ca O O Ti O Ti O Ca O O Ti O Ti O Ca O O Ti O Ti O Ca O O Ti O Ti O Ca O O Ti O Ti O Ca O O Ti O Ti O Ca O O Ti O Ti O Ca O O Ti O Ti O", "substrate_atoms": 36, "positions_from_the_learned_potential_A": [[1.49, 5.89, 7.09], [6.58, 0.99, 7.4], [3.29, 4.31, 7.47], [1.99, 2.28, 7.98], [4.6, 6.37, 8.07], [6.67, 4.42, 8.61], [4.5, 2.22, 8.88], [2.33, 0.04, 9.44], [0.29, 2.02, 9.67], [4.3, 4.7, 9.81], [2.35, 3.31, 10.39], [5.67, 0.03, 10.45], [0.93, 5.3, 11.03], [3.66, 1.35, 11.19], [5.64, 3.32, 11.55], [1.14, 1.15, 11.96], [3.32, 5.65, 12.34], [1.33, 3.64, 12.72], [5.3, 0.95, 12.89], [0.04, 5.69, 13.44], [3.31, 2.36, 13.5], [4.73, 4.3, 14.01], [2.01, 0.28, 14.22], [0.04, 2.3, 14.57], [2.21, 4.48, 15.01], [4.38, 6.63, 15.39], [6.39, 4.68, 15.76], [2.34, 1.96, 15.87], [4.33, 3.31, 16.33], [1.1, 6.57, 16.62], [5.85, 1.34, 17.07], [3.07, 5.29, 17.46], [1.09, 3.4, 17.65], [5.52, 5.61, 18.03], [3.49, 1.07, 18.01], [5.42, 3.11, 18.49], [2.52, 4.67, 33.2], [0.26, 2.41, 33.23], [2.81, 2.74, 31.95], [0.73, 2.88, 31.49], [5.47, 3.17, 30.82], [3.53, 3.45, 30.18], [1.46, 3.61, 29.77], [1.82, 1.75, 28.34], [3.94, 3.86, 28.34], [1.45, 3.61, 26.89], [3.53, 3.46, 26.45], [5.48, 3.17, 25.81], [0.75, 2.89, 25.18], [2.83, 2.74, 24.74], [2.44, 4.57, 23.25], [0.37, 2.47, 23.33], [2.78, 2.71, 21.86], [0.76, 2.89, 21.39], [5.43, 3.11, 21.13], [3.53, 3.45, 20.07], [1.51, 3.59, 19.66], [0.29, 0.21, 33.2], [4.71, 4.64, 33.23], [0.59, 4.96, 31.95], [5.18, 5.1, 31.49], [3.25, 5.39, 30.82], [1.3, 5.68, 30.18], [5.92, 5.84, 29.77], [6.28, 3.98, 28.34], [1.72, 6.09, 28.34], [5.9, 5.83, 26.89], [1.31, 5.69, 26.45], [3.25, 5.4, 25.81], [5.2, 5.11, 25.18], [0.61, 4.96, 24.74], [0.21, 0.14, 23.24], [4.79, 4.72, 23.35], [0.61, 4.92, 21.82], [5.18, 5.08, 21.46], [3.22, 5.35, 20.94], [1.36, 5.64, 20.0], [5.99, 5.85, 19.85], [4.75, 2.44, 33.2], [2.49, 0.18, 33.23], [5.04, 0.51, 31.95], [2.95, 0.65, 31.49], [1.02, 0.94, 30.82], [5.76, 1.23, 30.18], [3.69, 1.39, 29.77], [4.05, 6.2, 28.34], [6.17, 1.64, 28.34], [3.67, 1.38, 26.89], [5.76, 1.24, 26.45], [1.02, 0.95, 25.81], [2.98, 0.66, 25.18], [5.06, 0.51, 24.74], [4.69, 2.38, 23.26], [2.53, 0.23, 23.35], [4.99, 0.48, 21.88], [2.93, 0.63, 21.48], [0.98, 0.91, 20.89], [5.74, 1.21, 20.12], [3.59, 1.36, 19.85]], "relaxed_positions_A": [[1.49, 5.89, 7.09], [6.58, 0.99, 7.4], [3.29, 4.31, 7.47], [1.99, 2.28, 7.98], [4.6, 6.37, 8.07], [6.67, 4.42, 8.61], [4.5, 2.22, 8.88], [2.33, 0.04, 9.44], [0.29, 2.02, 9.67], [4.3, 4.7, 9.81], [2.35, 3.31, 10.39], [5.67, 0.03, 10.45], [0.93, 5.3, 11.03], [3.66, 1.35, 11.19], [5.64, 3.32, 11.55], [1.14, 1.15, 11.96], [3.32, 5.65, 12.34], [1.33, 3.64, 12.72], [5.3, 0.95, 12.89], [0.03, 5.68, 13.45], [3.31, 2.35, 13.51], [4.72, 4.3, 14.02], [2.02, 0.29, 14.22], [0.03, 2.31, 14.57], [2.21, 4.48, 15.02], [4.38, 6.64, 15.38], [6.37, 4.67, 15.78], [2.34, 1.96, 15.88], [4.32, 3.3, 16.35], [1.09, 6.55, 16.58], [5.87, 1.33, 17.07], [3.07, 5.3, 17.45], [1.12, 3.39, 17.69], [5.51, 5.6, 18.09], [3.5, 1.07, 18.03], [5.43, 3.09, 18.51], [2.5, 4.65, 33.24], [0.24, 2.4, 33.28], [2.8, 2.72, 31.99], [0.71, 2.86, 31.54], [5.46, 3.16, 30.87], [3.51, 3.44, 30.23], [1.45, 3.6, 29.82], [1.81, 1.74, 28.38], [3.93, 3.85, 28.38], [1.43, 3.59, 26.93], [3.52, 3.45, 26.5], [5.46, 3.16, 25.86], [0.73, 2.87, 25.23], [2.82, 2.72, 24.79], [2.44, 4.56, 23.31], [0.36, 2.47, 23.38], [2.76, 2.7, 21.91], [0.76, 2.88, 21.44], [5.4, 3.06, 21.21], [3.51, 3.42, 20.11], [1.52, 3.59, 19.71], [0.28, 0.2, 33.24], [4.7, 4.62, 33.28], [0.57, 4.95, 31.99], [5.16, 5.09, 31.54], [3.23, 5.38, 30.87], [1.29, 5.67, 30.23], [5.9, 5.82, 29.82], [6.26, 3.96, 28.38], [1.7, 6.08, 28.38], [5.88, 5.82, 26.93], [1.29, 5.68, 26.5], [3.24, 5.38, 25.86], [5.19, 5.1, 25.23], [0.59, 4.95, 24.79], [0.18, 0.11, 23.28], [4.78, 4.71, 23.39], [0.59, 4.91, 21.84], [5.18, 5.05, 21.46], [3.19, 5.32, 21.02], [1.35, 5.66, 20.08], [5.98, 5.91, 19.89], [4.73, 2.43, 33.24], [2.47, 0.17, 33.28], [5.02, 0.5, 31.99], [2.94, 0.64, 31.54], [1.0, 0.93, 30.87], [5.74, 1.21, 30.23], [3.67, 1.37, 29.82], [4.03, 6.19, 28.38], [6.16, 1.62, 28.38], [3.66, 1.37, 26.93], [5.74, 1.22, 26.5], [1.01, 0.93, 25.86], [2.96, 0.65, 25.23], [5.04, 0.5, 24.79], [4.68, 2.36, 23.32], [2.5, 0.22, 23.41], [4.96, 0.46, 21.93], [2.91, 0.62, 21.54], [0.94, 0.89, 20.97], [5.69, 1.21, 20.19], [3.55, 1.33, 19.89]], "largest_force_eV_per_A": 0.047}, "run_times": ["structure search with the learned potential PET-MAD and D3 (99 atoms): 397 s on 16 vCPUs (AMD EPYC).", "r²SCAN+rVV10 relaxation of a slab in our DFT code, 4 runs (63 to 99 atoms): 339 to 2,458 s each on 16 vCPUs (AMD EPYC, Intel Xeon).", "r²SCAN+rVV10 single point of a slab in our DFT code, 4 runs (63 to 99 atoms): 176 to 1,430 s each on 16 vCPUs (AMD EPYC, Intel Xeon).", "r²SCAN+rVV10 relaxation of a slab in our DFT code, 3 runs (36 to 99 atoms): 49 to 270 s each on 16 vCPUs (AMD EPYC).", "r²SCAN+rVV10 single point of a slab in our DFT code, 3 runs (36 to 99 atoms): 29 to 235 s each on 16 vCPUs (AMD EPYC, Intel Xeon)."]}